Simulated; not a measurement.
{"conductor": "Rh (fcc)", "grain_boundary": "asymmetric 35.4° boundary (1 -4 1)/(-11 -4 5) (Σ27)", "guest": "O", "series": ["One O atom in each repeat of the asymmetric 35.4° boundary (1 -4 1)/(-11 -4 5) (Σ27) of Rh (fcc)"], "method_of_the_energies": "Plane-wave PAW DFT in our DFT code, at 0 K, without vibrations or spin–orbit coupling. The periodic cell has 224 atoms, and two boundaries about 17 Å apart, which an inversion makes alike. r²SCAN relaxed its atoms (to 0.015 eV/Å, on a coarser mesh, and without the program's test for saddles) and its third vector. The energies are single points on a mesh of 22 k-points in the whole zone, in a single layer along the normal, with a Gaussian smearing of 0.15 eV extrapolated to none, and with the search for lower electronic states on. Those in PBEsol and RPBE are on r²SCAN's structures, scaled evenly to each method's own bulk volume. The plane waves fade out smoothly around 540 eV in r²SCAN, 510 eV in PBEsol and 510 eV in RPBE. The segregation energy is the cost of moving the guest to the boundary from the perfect crystal, so a negative one favours the boundary. In the perfect crystal the guest has the lowest of 3 forms that r²SCAN relaxed, in holes that a learned potential proposed or in an atom's place. That cell is fixed, and has 144 sites and 72 k-points. Any of the host's atoms that are gained or lost count at the bulk's energy. The clean boundary has the same cutoffs and k-points.", "method_of_the_resistance": "Landauer transmission at zero bias between two semi-infinite perfect crystals, from plane-wave PAW DFT in our DFT code, in r²SCAN, PBEsol and LAK (the meta-GGA of Lebeda, Aschebrock and Kümmel), all on one structure. The junction's potential comes from a slab of 313 atoms, with about 15 Å or more of each crystal, k-points that span 38 Å or more, a Gaussian smearing of 0.1 eV and no search for lower electronic states. Each crystal's potential comes from a bulk run of its own. The plane waves fade out smoothly around 540 eV in r²SCAN, 510 eV in PBEsol and 570 eV in LAK. The conductance per area, G, is averaged over the electrons' energies at 300 K, with the atoms at rest, and is summed over 50 inequivalent k-points in r²SCAN, on a fixed mesh of 12×8. With G₁ and G₂ the perfect crystals' ballistic conductances, the specific resistance is 1/G − (1/G₁ + 1/G₂)/2, a formula that takes the arriving electrons' directions to be randomised. 1 fΩ m² is 10⁻¹⁵ Ω m². The junction is one boundary of the periodic cell, cut midway to the next on each side, and not relaxed again. The program's second, refined self-consistent run was left out.", "structure_found_by": "The clean boundary is the lowest that r²SCAN relaxed after a search on learned potentials. The learned potential PET-MAD relaxed one O atom in each of 166 of the boundary's holes, which gave 146 unlike sites that lie within 4 Å of its plane and beside a disturbed atom. This series takes that potential's three lowest, and others spread evenly over its ranks. This one was number 2 from the lowest, and r²SCAN relaxed it, with no annealing. The guests repeat with the cell.", "tests": "For three lone O and C atoms at such boundaries in Ru and Cu, finer meshes at the boundary changed the segregation energy by at most 0.025 eV (2.5%). A finer sum over k-points, with 15 Å of each crystal in place of 11, changed the added resistance by at most 3% of itself. Thicker grains weren't tested with a guest. Without one, grains about 1.7 times as thick changed the resistance by 7% in MoSi2, by 4% in Cu and by under 2% in seven other conductors. On 15 ordered grain boundaries in 11 conductors, 25 Å of each crystal in the slab changed the resistance by at most 0.5%. As a second code, SIESTA with TBtrans repeated 21 of our smaller general boundaries and faults in PBEsol, on the same structures and by the same formula. Of those, 9 had guests, and all were drawn at random. Our DFT code's whole resistance differed from SIESTA's by a median 0.9%, and by at most 19%.", "lab_check": "We found no usable measurement of what a known amount of an impurity adds to a boundary's resistance. On elemental metals' clean boundaries this method missed its lab check, as in earlier studies, since real polycrystals resisted up to several times as much. These energies haven't been compared with measurements.", "geometry": {"chosen": "At random, from the boundaries with unlike planes on the two sides that fit a small periodic cell, are turned by over 15° and lie over 10° from a symmetric one, leaving out those near Σ3 to Σ11. It stands for a general boundary, but isn't a draw from a real film's.", "lower grain": {"plane": "(1 -4 1)", "along_x": "[1 0 -1]"}, "upper grain": {"plane": "(-11 -4 5)", "along_x": "[1 -4 -1]"}, "disorientation_deg": 35.4, "that_smallest_equivalent_rotation's_axis_from_the_boundary's_normal_deg": 18, "sigma": 27, "largest_strain_of_either_grain_in_the_plane_percent": 0.0, "r²SCAN_lattice_constants_A": [3.801, 3.801, 3.801]}, "guests_per_nm2": 1.09, "segregation_energy_eV": {"r²SCAN": -2.22, "PBEsol": -2.31, "RPBE": -2.06}, "resistance": {"r²SCAN": {"specific_resistance_fOhm_m2": 0.47, "conductance_per_fOhm_m2": 1.118, "perfect_crystal's_ballistic_conductance_per_fOhm_m2": {"lower grain": 2.36, "upper grain": 2.35}, "percent_of_channels_reflected": {"lower grain": 52.7, "upper grain": 52.3}, "percent_that_must_reflect_for_want_of_a_channel_at_the_same_wavevector_of_this_cell": {"lower grain": 5.0, "upper grain": 4.0}, "change_in_the_resistance_on_every_other_k_point_percent": 0.7}, "PBEsol": {"specific_resistance_fOhm_m2": 0.476, "conductance_per_fOhm_m2": 1.106, "perfect_crystal's_ballistic_conductance_per_fOhm_m2": {"lower grain": 2.35, "upper grain": 2.33}, "percent_of_channels_reflected": {"lower grain": 52.9, "upper grain": 52.5}, "percent_that_must_reflect_for_want_of_a_channel_at_the_same_wavevector_of_this_cell": {"lower grain": 5.0, "upper grain": 4.0}, "change_in_the_resistance_on_every_other_k_point_percent": 0.8}, "LAK": {"specific_resistance_fOhm_m2": 0.46, "conductance_per_fOhm_m2": 1.135, "perfect_crystal's_ballistic_conductance_per_fOhm_m2": {"lower grain": 2.39, "upper grain": 2.37}, "percent_of_channels_reflected": {"lower grain": 52.5, "upper grain": 52.0}, "percent_that_must_reflect_for_want_of_a_channel_at_the_same_wavevector_of_this_cell": {"lower grain": 6.0, "upper grain": 5.0}, "change_in_the_resistance_on_every_other_k_point_percent": 0.5}}, "its_range_across_methods_as_percent_of_their_mean": 3.4, "resistivity_that_one_such_boundary_across_a_line_every_10_nm_would_add_uOhm_cm": {"r²SCAN": 4.7, "PBEsol": 4.76, "LAK": 4.6}, "the_clean_boundary": {"r²SCAN_energy_J_m2": 1.65, "specific_resistance_fOhm_m2": {"r²SCAN": 0.445, "PBEsol": 0.456, "LAK": 0.432}}, "added_resistance": {"fOhm_m2": {"r²SCAN": 0.025, "PBEsol": 0.02, "LAK": 0.028}, "as_percent_of_the_clean": {"r²SCAN": 5.6, "PBEsol": 4.5, "LAK": 6.5}, "agreement": "Every method has the resistance rise.", "fOhm_m2_on_every_other_k_point": {"r²SCAN": 0.025, "PBEsol": 0.022, "LAK": 0.028}}, "the_boundary": {"about": "In r²SCAN, against the perfect crystal with as many atoms. An atom is disturbed if its dozen or so nearest neighbours lie, as a root mean square, over 0.27 Å from their places on either side. Those counts, the distances and the holes are of the host's atoms alone. A guest's neighbours reach to 1.25 times its shortest bond to another element, allowing for the atoms' sizes.", "guests": [{"height_over_the_boundary's_plane_A": 0.4, "neighbours_A": [["Rh", 1.96], ["Rh", 1.97], ["Rh", 2.06], ["Rh", 2.09]], "Voronoi_volume_A3": 12.5, "Bader_charge_e": -0.89}], "the_guest_in_the_bulk": {"sort": "an added atom", "neighbours_A": [["Rh", 1.91], ["Rh", 1.91], ["Rh", 1.91], ["Rh", 1.91]], "Voronoi_volume_A3": 10.2, "Bader_charge_e": -0.87}, "farthest_that_a_host_atom_moved_A": 0.39, "with_the_guests": {"repeat's_area_A2": 91.9, "excess_volume_A3_per_A2": 0.42, "disturbed_atoms_per_nm2": 39.2, "thickness_of_their_layer_A": 6.5, "change_in_pairs_within_3.24_A_per_nm2": {"Rh–Rh": -27.2}, "shortest_distances_A": {"Rh–Rh": {"here": 2.44, "in_the_bulk": 2.69}}, "roomiest_hole's_distance_to_its_atoms_A": {"here": 2.2, "in_the_bulk": 1.9}}, "clean": {"repeat's_area_A2": 91.9, "excess_volume_A3_per_A2": 0.34, "disturbed_atoms_per_nm2": 39.2, "thickness_of_their_layer_A": 6.5, "change_in_pairs_within_3.24_A_per_nm2": {"Rh–Rh": -22.8}, "shortest_distances_A": {"Rh–Rh": {"here": 2.44, "in_the_bulk": 2.69}}, "roomiest_hole's_distance_to_its_atoms_A": {"here": 2.11, "in_the_bulk": 1.9}}}, "structure": {"repeat_in_the_plane_A": [[8.0623, 0.0, 0.0], [2.6874, 11.4019, 0.0]], "lower_crystal": {"fills_the_heights_below_A": -0.224, "vectors_A": [[-2.6874, 0.0, 0.0], [0.0, -11.4019, 0.0], [1.3437, -4.4341, 0.4479]], "atoms_A": [["Rh", 1.344, 5.701, 0.0]]}, "atoms_between_A": [["Rh", 4.028, 5.693, -0.017], ["Rh", 1.344, 5.701, 0.0], ["Rh", 6.722, 5.709, 0.017], ["Rh", 5.371, 1.266, 0.452], ["Rh", 8.065, 1.27, 0.453], ["Rh", 2.684, 1.284, 0.489], ["Rh", 6.713, 8.229, 0.855], ["Rh", 4.025, 8.223, 0.871], ["Rh", 9.403, 8.228, 0.881], ["Rh", 8.081, 3.798, 1.355], ["Rh", 2.685, 3.814, 1.37], ["Rh", 5.377, 3.808, 1.374], ["Rh", 6.719, 10.766, 1.766], ["Rh", 9.395, 10.771, 1.776], ["Rh", 4.027, 10.771, 1.781], ["Rh", 2.678, 6.329, 2.242], ["Rh", 5.372, 6.332, 2.242], ["Rh", 8.064, 6.329, 2.249], ["Rh", 6.716, 1.902, 2.683], ["Rh", 4.029, 1.9, 2.718], ["Rh", 1.341, 1.914, 2.725], ["Rh", 8.043, 8.858, 3.078], ["Rh", 5.379, 8.849, 3.091], ["Rh", 2.679, 8.852, 3.109], ["Rh", 6.762, 4.407, 3.58], ["Rh", 4.003, 4.42, 3.613], ["Rh", 1.364, 4.447, 3.636], ["Rh", 10.719, 11.383, 4.003], ["Rh", 2.692, 0.002, 4.008], ["Rh", 5.351, 0.014, 4.024], ["Rh", 6.763, 6.985, 4.464], ["Rh", 3.987, 6.961, 4.474], ["Rh", 9.425, 6.969, 4.544], ["Rh", 5.412, 2.531, 4.931], ["Rh", 8.031, 2.528, 4.983], ["Rh", 2.675, 2.563, 5.013], ["Rh", 9.322, 9.488, 5.263], ["Rh", 4.053, 9.496, 5.285], ["Rh", 6.704, 9.501, 5.354], ["Rh", 5.42, 5.083, 5.668], ["Rh", 8.123, 5.104, 5.863], ["Rh", 2.687, 5.168, 5.994], ["Rh", 1.33, 0.633, 6.136], ["Rh", 6.714, 0.588, 6.277], ["Rh", 4.006, 0.608, 6.327], ["Rh", 5.328, 7.628, 6.583], ["Rh", 8.043, 7.616, 6.75], ["Rh", 4.164, 3.286, 7.156], ["Rh", 2.57, 9.754, 7.303], ["Rh", 1.108, 2.989, 7.304], ["Rh", 8.059, 10.095, 7.619], ["Rh", 5.497, 9.987, 7.643], ["Rh", 6.697, 4.07, 7.701], ["Rh", 2.471, 7.242, 7.797], ["Rh", 4.643, 5.651, 7.971], ["O", 3.841, 1.623, 8.149], ["Rh", 7.013, 1.699, 8.498], ["Rh", 1.079, 0.227, 8.55], ["Rh", 2.459, 4.673, 8.763], ["Rh", 8.283, 6.107, 8.816], ["Rh", 6.119, 7.651, 9.041], ["Rh", 3.824, 9.039, 9.361], ["Rh", 4.833, 0.604, 9.516], ["Rh", 9.669, 10.585, 9.534], ["Rh", 2.479, 2.138, 9.612], ["Rh", 8.319, 3.618, 9.785], ["Rh", 6.092, 5.091, 10.002], ["Rh", 3.82, 6.585, 10.172], ["Rh", 9.63, 7.994, 10.219], ["Rh", 7.438, 9.522, 10.357], ["Rh", 5.213, 10.979, 10.562], ["Rh", 8.302, 1.112, 10.779], ["Rh", 6.056, 2.567, 10.852], ["Rh", 3.85, 4.029, 10.99], ["Rh", 1.589, 5.503, 11.137], ["Rh", 7.433, 7.0, 11.281], ["Rh", 5.222, 8.461, 11.496], ["Rh", 2.956, 9.938, 11.671], ["Rh", 6.075, 0.05, 11.815], ["Rh", 3.851, 1.503, 11.914], ["Rh", 1.614, 2.975, 12.033], ["Rh", 7.432, 4.453, 12.205], ["Rh", 5.192, 5.931, 12.361], ["Rh", 2.935, 7.407, 12.523], ["Rh", 8.762, 8.883, 12.633], ["Rh", 6.541, 10.369, 12.799], ["Rh", 1.613, 0.447, 12.959], ["Rh", 7.426, 1.938, 13.133], ["Rh", 5.181, 3.409, 13.245], ["Rh", 2.943, 4.878, 13.391], ["Rh", 8.769, 6.353, 13.547], ["Rh", 6.545, 7.828, 13.708], ["Rh", 4.301, 9.308, 13.864], ["Rh", 10.123, 10.785, 14.02], ["Rh", 5.187, 0.875, 14.164], ["Rh", 2.948, 2.348, 14.291], ["Rh", 8.772, 3.827, 14.457], ["Rh", 6.531, 5.3, 14.594], ["Rh", 4.284, 6.786, 14.749], ["Rh", 2.041, 8.259, 14.895], ["Rh", 7.885, 9.734, 15.056], ["Rh", 5.645, 11.206, 15.189], ["Rh", 0.709, 1.292, 15.334], ["Rh", 6.529, 2.775, 15.51], ["Rh", 4.29, 4.25, 15.642], ["Rh", 2.055, 5.722, 15.782], ["Rh", 7.881, 7.2, 15.949], ["Rh", 5.645, 8.673, 16.093], ["Rh", 3.398, 10.155, 16.244], ["Rh", 6.531, 0.239, 16.402], ["Rh", 4.29, 1.715, 16.542], ["Rh", 2.051, 3.187, 16.684], ["Rh", 7.878, 4.672, 16.842], ["Rh", 5.637, 6.146, 16.989]], "upper_crystal": {"fills_the_heights_above_A": 17.064, "vectors_A": [[8.0623, 0.0, 0.0], [2.6874, 11.4019, 0.0], [-2.2395, 1.478, 0.1493]], "atoms_A": [["Rh", 5.637, 6.146, 16.989]]}}, "run_times": ["relaxations of the guest in the boundary's holes, on the learned potential PET-MAD (224 atoms): 872 s on 32 vCPUs (AMD EPYC).", "r²SCAN relaxation of the boundary with its guest, in our DFT code (224 atoms): 330 s on 32 vCPUs (Intel Xeon).", "r²SCAN single points of the grains' perfect crystals, in our DFT code (1 atoms): 13 s on 16 vCPUs (AMD EPYC 9755).", "r²SCAN relaxation of the clean boundary, in our DFT code (222 atoms): 232 s on 32 vCPUs (Intel Xeon).", "relaxations of the guest in the perfect crystal's holes, on the learned potential PET-MAD (145 atoms): 76 s on 32 vCPUs (AMD EPYC).", "r²SCAN relaxation of the guest in the perfect crystal, in our DFT code, 3 runs (144 to 145 atoms): 12 to 27 s each on one H200.", "r²SCAN single point of the perfect supercell, in our DFT code, 2 runs (144 atoms): 12 to 71 s each on one H200.", "r²SCAN single point of the guest in the perfect crystal, in our DFT code (145 atoms): 108 s on one H200.", "PBEsol relaxation of the bulk, in our DFT code (1 atoms): 6 s on 16 vCPUs (AMD EPYC).", "PBEsol single point of the guest in the perfect crystal, in our DFT code (145 atoms): 65 s on one H200.", "PBEsol single point of the perfect supercell, in our DFT code (144 atoms): 40 s on one H200.", "RPBE relaxation of the bulk, in our DFT code (1 atoms): 6 s on 16 vCPUs (AMD EPYC).", "RPBE single point of the guest in the perfect crystal, in our DFT code (145 atoms): 72 s on one H200.", "RPBE single point of the perfect supercell, in our DFT code (144 atoms): 49 s on one H200.", "r²SCAN single point of the bicrystal with its guests, in our DFT code (224 atoms): 104 s on one H100.", "r²SCAN single points of the grains' perfect crystals, in our DFT code (1 atoms): 19 s on one H100.", "PBEsol single point of the bicrystal with its guests, in our DFT code (224 atoms): 51 s on one H100.", "PBEsol single points of the grains' perfect crystals, in our DFT code (1 atoms): 16 s on one H100.", "RPBE single point of the bicrystal with its guests, in our DFT code (224 atoms): 61 s on one H100.", "RPBE single points of the grains' perfect crystals, in our DFT code (1 atoms): 16 s on one H100.", "r²SCAN single point of the bicrystal, in our DFT code (222 atoms): 110 s on one H100.", "PBEsol single point of the bicrystal, in our DFT code (222 atoms): 60 s on one H100.", "RPBE single point of the bicrystal, in our DFT code (222 atoms): 52 s on one H100.", "r²SCAN transmission in our DFT code, 2 runs (312 to 313 atoms): 283 to 294 s each on one H100.", "PBEsol transmission in our DFT code, 2 runs (312 to 313 atoms): 248 to 257 s each on one H100.", "LAK transmission in our DFT code, 2 runs (312 to 313 atoms): 326 s each on one H100.", "r²SCAN relaxation of the boundary with its guests taken out again, in our DFT code (222 atoms): 22 s on one H100."]}